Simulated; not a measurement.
{"title": "Ga(CH₃)₃(g) → Ga(CH₃)₂* + CH₃*, at the two atoms of one dimer (bare As and bare As) on InAs(001)-β2(2×4)", "sort": "dissociative adsorption", "process": "epitaxy on InAs from the vapour, or its doping, pretreatment or contamination", "equation": "Ga(CH₃)₃(g) → Ga(CH₃)₂* + CH₃*", "surface": "InAs(001)-β2(2×4): two As dimers on top and one in a trench. It is clean. The site is the two atoms of one dimer (As and As), which are bare. That dimer is a top one. In the equation, * marks a group on the surface.", "molecules": ["trimethylgallium"], "series": [{"series": "dissociative adsorption, as the crystal changes (reaction: Ga(CH₃)₃(g) → Ga(CH₃)₂* + CH₃*; face: (001)-β2(2×4); cover of the other sites: none; at the two atoms of one dimer (bare As and bare As))", "what_changes": "the crystal", "here": "InAs"}, {"series": "dissociative adsorption, as the face changes (reaction: Ga(CH₃)₃(g) → Ga(CH₃)₂* + CH₃*; crystal: InAs; cover of the other sites: none)", "what_changes": "the face", "here": "(001)-β2(2×4), at the two atoms of one dimer (bare As and bare As)"}, {"series": "dissociative adsorption, as the reaction changes (crystal: InAs; face: (001)-β2(2×4); cover of the other sites: none; at the two atoms of one dimer (bare As and bare As))", "what_changes": "the reaction", "here": "Ga(CH₃)₃(g) → Ga(CH₃)₂* + CH₃*"}, {"series": "dissociative adsorption, as the site changes (reaction: Ga(CH₃)₃(g) → Ga(CH₃)₂* + CH₃*; crystal: InAs; face: (001)-β2(2×4); cover of the other sites: none)", "what_changes": "the site", "here": "at the two atoms of one dimer (bare As and bare As)"}], "method": {"slab": "The slab has 7 atomic layers, and was built at the bulk's r²SCAN+rVV10 lattice constants. Its lowest two layers are held, as is the underside's ending of H on three dangling bonds in four. The top's reconstruction and cover were chosen, and weren't tested against others. For this record DFT relaxed all but the 56 held atoms of the slab's 124 (In₄₄As₅₆H₂₄), in a periodic cell of 17.20 by 17.20 Å at 90° (2.96 nm²) that is 27.5 Å high.", "dft": "Plane-wave PAW DFT in our DFT code, with a cutoff of 510 eV (around which the plane waves fade out), the single k-point (0.25, 0.25), Gaussian smearing of 0.02 eV and a dipole correction. Each gas is one molecule in a box, at the same cutoff. Structures were converged on r²SCAN+rVV10's own forces, to 0.03 eV/Å unless a doubt says otherwise, by our optimiser, in which a learned potential only chooses the next point. Each energy is then a single point with a search for lower electronic states, magnetic ones included. The values in HSE06-D3(BJ), rev-vdW-DF2 and RPBE are such single points on r²SCAN+rVV10's structures, and not those methods' own minima or saddles. RPBE has no dispersion term, so can put a state that dispersion binds, as it does a large adsorbed molecule, far too high.", "search": "Paths were searched with the potential PET-MAD (PET-MAD-S 1.6, learned from r²SCAN without spin), with D3(BJ) added. From 2 choices of reacting atoms it relaxed 112 poses with the bonds half made, tried to climb from 16 of them to saddles, and drove the bonds from 10 other starts, and found 9 paths, repeats included. 5 of the lowest paths were then tried in DFT. The record gives one that runs downhill from the gas if there is one, and otherwise the lowest, preferring those without side reactions. Each saddle has a negative curvature in DFT, and was followed down on both sides. A lower path, or another reaction altogether, may exist. Any barrier between the gas and the path's start wasn't searched for in DFT.", "zero_point_terms": "They are harmonic, from the vibrations of 19 atoms at and around the reacting bonds, with all the others held. Each is for r²SCAN+rVV10's own states, and needn't suit a method whose value is between others.", "warnings": "The optimiser's points go through the program's interface for dynamics, which can warn of a trajectory's energy whenever the search jumps to an unrelated structure. A real change of electronic state at a given structure shows against its single point, and is then listed as a doubt."}, "known_errors": ["This sort of step missed our check against measurements. Against 3 measured activation energies of hydrides' and HCl's sticking on Si(001) and Ge(001), with zero-point terms added and the lowest of our mechanisms for each, r²SCAN+rVV10 was off by 0.33 eV on average (98% of their mean size), and too low in each. On the same structures the error was 0.26 eV (77%) in HSE06-D3(BJ), 0.21 eV (62%) in rev-vdW-DF2, 0.19 eV (57%) in RPBE. An apparent activation energy of sticking is only a rough measure of the saddle's energy from the gas.", "In 94 random steps of this kind, a second search with two to four times the tries found a path more than 0.1 eV lower, or one with no barrier, in 6, where barriers averaged 1.0 eV. Six slower ones hadn't ended, and neither search can find a mechanism that wasn't among its routes.", "On our structures, mostly of non-metals, VASP's single points repeated 133 of r²SCAN+rVV10's barriers to 0.008 eV on average (1% of their mean size), and 159 reaction energies to 0.012 eV (1%). A finer k-mesh moved such values by under 0.01 eV on average (under 1%), and by 0.17 eV at most.", "Energies are electronic ones, extrapolated to no smearing, with no zero-point, thermal or entropy terms and no spin–orbit coupling. They hold for this slab and coverage, and the slab's size wasn't varied for this case."], "reacting_bonds": {"site_and_mechanism": "Ga(CH₃)₂ goes to a surface As atom and CH₃ to the other", "bonds_to_form": ["Ga125–As4", "C126–As6"], "bonds_to_break": ["Ga125–C126"], "bonds_free_to_break_or_stay": ["As4–As6"]}, "outcome": "One saddle was found on the path.", "values": [{"quantity": "barrier", "definition": "The energy of the saddle less that of the adsorbed complex. The path itself starts 0.12 eV above the latter, and no barrier between those two was calculated.", "eV": {"r²SCAN+rVV10": 1.36, "HSE06-D3(BJ)": 1.39, "rev-vdW-DF2": 1.18, "RPBE": 1.15}, "agreement": "The slab's 3 methods with dispersion span 0.21 eV, or 15% of r²SCAN+rVV10's value.", "zero_point_term_to_add_eV": {"r²SCAN+rVV10": -0.01}}, {"quantity": "saddle's energy from the gas", "definition": "The energy of the saddle less that of the reactants apart. It's negative where the saddle lies below the gas's level.", "eV": {"r²SCAN+rVV10": 0.53, "HSE06-D3(BJ)": 0.47, "rev-vdW-DF2": 0.62, "RPBE": 1.4}, "agreement": "The slab's 3 methods with dispersion agree on the sign, and span 0.15 eV, or 28% of r²SCAN+rVV10's value. RPBE, without dispersion, has the same sign as r²SCAN+rVV10.", "zero_point_term_to_add_eV": {"r²SCAN+rVV10": 0.03}}, {"quantity": "reverse barrier", "definition": "The energy of the saddle less that of the path's end.", "eV": {"r²SCAN+rVV10": 1.86, "HSE06-D3(BJ)": 1.99, "rev-vdW-DF2": 1.67, "RPBE": 1.73}, "agreement": "The slab's 3 methods with dispersion span 0.32 eV, or 17% of r²SCAN+rVV10's value.", "zero_point_term_to_add_eV": {"r²SCAN+rVV10": -0.05}}, {"quantity": "largest rise", "definition": "Each method's own largest rise from one state to a later one, between the reactants and the products, among the states that it calculated. In r²SCAN+rVV10 it's from the adsorbed complex to the saddle.", "eV": {"r²SCAN+rVV10": 1.36, "HSE06-D3(BJ)": 1.39, "rev-vdW-DF2": 1.18, "RPBE": 1.4}, "agreement": "The slab's 3 methods with dispersion span 0.21 eV, or 15% of r²SCAN+rVV10's value.", "zero_point_term_to_add_eV": {"r²SCAN+rVV10": -0.01}}, {"quantity": "adsorption energy", "definition": "The energy of the adsorbed complex less that of the reactants apart. It's negative where the gas binds, before it reacts. Only places near the reacting sites were searched.", "eV": {"r²SCAN+rVV10": -0.83, "HSE06-D3(BJ)": -0.92, "rev-vdW-DF2": -0.56, "RPBE": 0.25}, "agreement": "The slab's 3 methods with dispersion agree on the sign, and span 0.36 eV, or 43% of r²SCAN+rVV10's value. RPBE, without dispersion, has the opposite sign to r²SCAN+rVV10.", "zero_point_term_to_add_eV": {"r²SCAN+rVV10": 0.05}}, {"quantity": "reaction energy", "definition": "The energy of the path's end less that of the reactants apart. It's negative where the step releases energy. The product is the minimum in which this path ends, and may not be the lowest.", "eV": {"r²SCAN+rVV10": -1.33, "HSE06-D3(BJ)": -1.52, "rev-vdW-DF2": -1.06, "RPBE": -0.33}, "agreement": "The slab's 3 methods with dispersion agree on the sign, and span 0.46 eV, or 35% of r²SCAN+rVV10's value. RPBE, without dispersion, has the same sign as r²SCAN+rVV10.", "zero_point_term_to_add_eV": {"r²SCAN+rVV10": 0.08}}], "rate_constants": {"about": "log₁₀ of rates in s⁻¹ over one saddle at one site, by harmonic transition-state theory. Each takes its method's energies, and r²SCAN+rVV10's quantum vibrations of the atoms that the zero-point terms cover, with those under 50 cm⁻¹ raised to that. The spread is that of the methods with dispersion. It isn't the whole error, since tunnelling, other paths, anharmonic motion and the other atoms' entropy are left out. None is given where a barrier is too low for the theory, or from a molecule that the method binds by under 3kT. They haven't been checked against measurements, and aren't rates of growth or etching.", "tables": [{"of": "From the gas over the saddle. It's for a free site and an ideal gas at 1 Torr, and holds while adsorbed molecules mostly desorb again. None is given where they would mostly fill the site.", "rates": [{"celsius": 400, "log10_per_second": {"r²SCAN+rVV10": -3.8, "HSE06-D3(BJ)": -3.3, "rev-vdW-DF2": -4.5, "RPBE": -10.3}, "spread_in_decades": 1.2}, {"celsius": 550, "log10_per_second": {"r²SCAN+rVV10": -2.9, "HSE06-D3(BJ)": -2.5, "rev-vdW-DF2": -3.4, "RPBE": -8.2}, "spread_in_decades": 0.9}, {"celsius": 700, "log10_per_second": {"r²SCAN+rVV10": -2.3, "HSE06-D3(BJ)": -1.9, "rev-vdW-DF2": -2.7, "RPBE": -6.8}, "spread_in_decades": 0.8}]}, {"of": "From the adsorbed complex over the saddle. The molecule can desorb instead, so this doesn't rank gases by how readily they react.", "rates": [{"celsius": 400, "log10_per_second": {"r²SCAN+rVV10": 3.1, "HSE06-D3(BJ)": 2.9, "rev-vdW-DF2": 4.5, "RPBE": null}, "spread_in_decades": 1.6}, {"celsius": 550, "log10_per_second": {"r²SCAN+rVV10": 5.0, "HSE06-D3(BJ)": 4.8, "rev-vdW-DF2": 6.1, "RPBE": null}, "spread_in_decades": 1.3}, {"celsius": 700, "log10_per_second": {"r²SCAN+rVV10": 6.3, "HSE06-D3(BJ)": 6.1, "rev-vdW-DF2": 7.2, "RPBE": null}, "spread_in_decades": 1.1}]}, {"of": "Backwards from the path's end over the saddle.", "rates": [{"celsius": 400, "log10_per_second": {"r²SCAN+rVV10": -0.4, "HSE06-D3(BJ)": -1.4, "rev-vdW-DF2": 1.0, "RPBE": 0.6}, "spread_in_decades": 2.4}, {"celsius": 550, "log10_per_second": {"r²SCAN+rVV10": 2.1, "HSE06-D3(BJ)": 1.3, "rev-vdW-DF2": 3.2, "RPBE": 2.9}, "spread_in_decades": 1.9}, {"celsius": 700, "log10_per_second": {"r²SCAN+rVV10": 3.8, "HSE06-D3(BJ)": 3.2, "rev-vdW-DF2": 4.8, "RPBE": 4.5}, "spread_in_decades": 1.6}]}]}, "notes": ["A separate search over sites and conformers found no product of this equation alone that lies more than 0.05 eV below this path's."], "states": {"about": "All of these are r²SCAN+rVV10's, unless a key names another method. An atom's number is its place in the cell, and a bonded neighbour is any atom within about 1.3 times the sum of the covalent radii, which at a saddle can be a mere contact. Energies count from the surface before the step, with any arriving gas far away. An imaginary wavenumber is from DFT's curvature along a direction that the optimiser's model gave, so its size is a lower limit. Bader's charges are left out where their basins were doubtful, and on a slab with covalent bonds between like atoms, where their signs can mislead. Löwdin's are on another scale, and are too positive by the electrons that their orbitals miss, as their mean shows. A slab's gap and edges are those of the whole thin slab at its k-points, surface states and underside included, so they aren't the material's own. Those points omit Γ, so they can overstate even the slab's gap, and serve only to compare states. Where a molecule has no bound empty level, its LUMO is a state of its box. The dipole is the whole cell's, and is positive where its positive end is on top.", "in_order": [{"state": "the surface before the step", "is": "a minimum", "lengths_Å": {"As4–As6": 2.48}, "bonded_neighbours_Å": {"As4": "As6 2.48, In14 2.59, In13 2.71", "As6": "As4 2.48, In17 2.59, In16 2.72"}, "loewdin_charges_e": {"As4": -0.12, "As6": -0.12, "mean of all atoms": 0.03}, "gap_eV": {"r²SCAN+rVV10": 1.1, "HSE06-D3(BJ)": 1.47}, "band_edges_from_the_vacuum_eV": {"r²SCAN+rVV10": {"highest_filled": -5.26, "lowest_empty": -4.15}, "HSE06-D3(BJ)": {"highest_filled": -5.45, "lowest_empty": -3.98}}, "dipole_e_Å": -0.65}, {"state": "the arriving gas", "is": "a molecule of GaC₃H₉", "lengths_Å": {"Ga125–C126": 1.96}, "bonded_neighbours_Å": {"Ga125": "C130 1.96, C126 1.96, C134 1.96", "C126": "H128 1.09, H129 1.09, H127 1.09, Ga125 1.96"}, "loewdin_charges_e": {"Ga125": 0.96, "C126": -0.8, "mean of all atoms": 0.03}, "homo_lumo_gap_eV": {"r²SCAN+rVV10": 5.45, "HSE06-D3(BJ)": 6.18}}, {"state": "the adsorbed complex", "is": "a minimum off the path, the lowest that was found with the gas whole, which may lie at another site", "energy_eV": -0.83, "lengths_Å": {"Ga125–C126": 1.97, "Ga125–As4": 2.67, "Ga125–In14": 2.89}, "bonded_neighbours_Å": {"As4": "As6 2.47, In14 2.66, In13 2.71, Ga125 2.67", "In14": "C130 2.52, As31 2.61, As4 2.66, As27 2.67, Ga125 2.89", "Ga125": "C134 1.95, C126 1.97, C130 2.14, As4 2.67, In14 2.89", "C126": "H129 1.09, H127 1.09, H128 1.09, Ga125 1.97"}, "loewdin_charges_e": {"As4": -0.11, "In14": 0.43, "Ga125": 0.7, "C126": -0.75, "mean of all atoms": 0.03}, "gap_eV": {"r²SCAN+rVV10": 1.12, "HSE06-D3(BJ)": 1.49}, "dipole_e_Å": -0.5, "other_bonds_since_the_reactants": "In14–Ga125 and In14–C130 formed"}, {"state": "the path's start", "is": "a minimum", "energy_eV": -0.71, "lengths_Å": {"Ga125–As4": 4.59, "C126–As6": 3.37, "Ga125–C126": 2.0, "As4–As6": 2.47}, "other_bonds_since_the_reactants": "As6–Ga125 formed"}, {"state": "the saddle", "is": "a saddle", "energy_eV": 0.53, "lengths_Å": {"Ga125–As4": 4.31, "C126–As6": 2.27, "Ga125–C126": 2.45, "As4–As6": 3.08}, "angles_deg": {"C126–Ga125–As4": 100, "As6–As4–Ga125": 33, "Ga125–C126–As6": 61, "As4–As6–C126": 165}, "imaginary_wavenumber_per_cm": 141, "bonded_neighbours_Å": {"As4": "In14 2.50, In13 2.60", "As6": "C126 2.27, Ga125 2.39, In17 2.60, In16 2.72", "Ga125": "C134 1.94, C130 1.95, C126 2.45, As6 2.39", "C126": "H128 1.09, H129 1.09, H127 1.10, As6 2.27, Ga125 2.45"}, "loewdin_charges_e": {"As4": -0.36, "As6": 0.06, "Ga125": 0.78, "C126": -0.65, "mean of all atoms": 0.03}, "gap_eV": {"r²SCAN+rVV10": 0.75, "HSE06-D3(BJ)": 1.06}, "dipole_e_Å": -0.16, "other_bonds_since_the_reactants": "As6–Ga125 formed"}, {"state": "the path's end", "is": "a minimum", "energy_eV": -1.33, "lengths_Å": {"Ga125–As4": 2.49, "C126–As6": 1.98, "Ga125–C126": 3.78, "As4–As6": 4.22}, "bonded_neighbours_Å": {"As4": "Ga125 2.49, In14 2.53, In13 2.62", "As6": "C126 1.98, In17 2.57, In16 2.65, Ga125 2.58", "Ga125": "C134 1.97, C130 1.98, As4 2.49, As6 2.58", "C126": "H127 1.09, H129 1.09, H128 1.09, As6 1.98"}, "loewdin_charges_e": {"As4": -0.26, "As6": 0.12, "Ga125": 0.51, "C126": -0.6, "mean of all atoms": 0.03}, "gap_eV": {"r²SCAN+rVV10": 1.15, "HSE06-D3(BJ)": 1.53}, "dipole_e_Å": -0.53, "other_bonds_since_the_reactants": "As6–Ga125 formed"}]}, "structures": {"about": "Positions in Å of the reacting groups and the atoms that hold them, with the vacuum along +z. The slab is periodic in its plane, so two bonded atoms may be printed a cell apart. The minima and saddles are r²SCAN+rVV10's.", "the path's start": "As4 8.65 7.31 16.25; As6 8.61 9.77 16.13; In13 6.54 6.68 14.65; In14 10.20 6.61 14.30; In16 6.50 10.52 14.61; In17 10.25 10.60 14.31; Ga125 8.59 11.44 18.26; C126 7.44 12.73 17.25; H127 7.31 13.64 17.85; H128 7.93 13.01 16.31; H129 6.45 12.33 17.03; C130 10.51 11.92 18.30; H131 10.68 12.70 19.05; H132 11.14 11.07 18.56; H133 10.84 12.32 17.34; C134 7.75 10.31 19.63; H135 8.36 9.45 19.88; H136 7.60 10.90 20.55; H137 6.77 9.96 19.31", "the saddle": "As4 8.62 7.20 16.33; As6 8.55 10.27 16.13; In13 6.59 6.62 14.80; In14 10.13 6.49 14.46; In16 6.35 10.54 14.57; In17 10.34 10.60 14.28; Ga125 9.24 10.97 18.31; C126 8.41 12.49 16.58; H127 9.10 13.01 17.26; H128 8.61 12.90 15.59; H129 7.39 12.70 16.88; C130 11.17 11.25 18.44; H131 11.42 11.86 19.30; H132 11.68 10.29 18.54; H133 11.54 11.73 17.53; C134 7.79 11.07 19.60; H135 7.90 10.28 20.34; H136 7.82 12.04 20.11; H137 6.83 10.96 19.11", "the path's end": "As4 8.59 6.20 16.39; As6 8.55 10.40 16.13; In13 6.55 6.60 14.78; In14 10.17 6.46 14.43; In16 6.39 10.61 14.59; In17 10.30 10.72 14.28; Ga125 8.96 8.33 17.62; C126 8.57 12.07 17.20; H127 9.47 12.11 17.80; H128 8.52 12.94 16.55; H129 7.70 12.06 17.85; C130 10.90 8.52 17.99; H131 11.11 9.44 18.54; H132 11.25 7.68 18.59; H133 11.48 8.54 17.07; C134 7.56 8.57 18.99; H135 7.61 7.75 19.71; H136 7.70 9.51 19.53; H137 6.56 8.57 18.54"}, "run_times": ["relaxations with the learned potential PET-MAD and D3(BJ) (124 atoms): 26 s on 8 vCPUs (AMD EPYC).", "search for the step's paths with the learned potential PET-MAD and D3(BJ) (137 atoms): 3,851 s on 16 vCPUs (AMD EPYC).", "r²SCAN+rVV10 relaxation in our DFT code, with the learned potential PET-MAD choosing the steps, 7 runs (124 to 137 atoms): 107 to 418 s each on 16 vCPUs (AMD EPYC).", "r²SCAN+rVV10 single point in our DFT code, with a search for lower electronic states, 10 runs (124 to 137 atoms): 218 to 692 s each on 16 vCPUs (AMD EPYC, AMD EPYC 9755, Intel Xeon).", "r²SCAN+rVV10 relaxation of a molecule in our DFT code, with the learned potential PET-MAD choosing the steps (13 atoms): 19 s on 8 vCPUs (AMD EPYC).", "r²SCAN+rVV10 single point of a molecule in our DFT code, with a search for lower electronic states (13 atoms): 30 s on 8 vCPUs (AMD EPYC).", "r²SCAN+rVV10 search for saddles and their ends in our DFT code, with the learned potential PET-MAD choosing the steps (137 atoms): 4,205 s on 16 vCPUs (AMD EPYC).", "search for the lowest product with the learned potential PET-MAD and D3(BJ) (137 atoms): 367 s on 16 vCPUs (Intel Xeon).", "rev-vdW-DF2 single point of a molecule in our DFT code, with a search for lower electronic states (13 atoms): 15 s on 8 vCPUs (AMD EPYC).", "RPBE single point of a molecule in our DFT code, with a search for lower electronic states (13 atoms): 14 s on 8 vCPUs (AMD EPYC).", "HSE06-D3(BJ) single point of a molecule in our DFT code, with a search for lower electronic states (13 atoms): 25 s on 8 vCPUs (AMD EPYC).", "rev-vdW-DF2 single point in our DFT code, with a search for lower electronic states (124 atoms): 139 s on 16 vCPUs (AMD EPYC).", "RPBE single point in our DFT code, with a search for lower electronic states (124 atoms): 146 s on 16 vCPUs (AMD EPYC).", "HSE06-D3(BJ) single point in our DFT code, with a search for lower electronic states (124 atoms): 46 s on one H200.", "rev-vdW-DF2 single points on 3 structures in our DFT code, with a search for lower electronic states (137 atoms): 812 s on 16 vCPUs (AMD EPYC).", "RPBE single points on 3 structures in our DFT code, with a search for lower electronic states (137 atoms): 492 s on 16 vCPUs (AMD EPYC).", "HSE06-D3(BJ) single points on 3 structures in our DFT code, with a search for lower electronic states (137 atoms): 141 s on one H100.", "r²SCAN+rVV10 force constants by finite differences in our DFT code, 4 runs (124 to 137 atoms): 924 to 10,313 s each on 16 vCPUs (AMD EPYC, Intel Xeon).", "r²SCAN+rVV10 force constants by finite differences in our DFT code (13 atoms): 217 s on 8 vCPUs (AMD EPYC)."]}